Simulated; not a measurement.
{"material": "amorphous SiO₂/largely crystalline HfO₂ with an oxide layer of Ga, at 3.6×10¹⁴ cations/cm²", "family": "thinner and thicker dipole layers between amorphous silica and largely crystalline hafnia", "design": {"dopant": "Ga", "codopant": null, "share": 50, "cations": 4}, "added_cations_1e14_per_cm2": {"Ga": 3.63}, "method": "Learned potentials made this structure. NEP89 quenched the two films, and PET-MAD relaxed them, and then, with every mass set to 25 u, melted the middle of the stack at 5000 K, held it at 3200 K for 4.5 ps, cooled it to 1400 K in 9 ps and then to 100 K, and relaxed it. r²SCAN at 500 eV (PAW, Γ point, dipole correction) then relaxed it for up to 12 steps, towards 0.12 eV/Å. Atoms tagged 0 stayed where the potentials put them, and those tagged 2 moved as one body. The undoped stacks' and crystalline oxides' values were calculated beforehand in the DFT code, with the same PAW files. A threshold shift is the vacuum step of a blank, which is the same stack with a layer of HfO₂, less this stack's. The blank's layer has as many cations as this one. What HSE06 adds to the blank is taken from a blank with eight. No cell was tested for whether bonds still join the silica to the hafnia.", "check_against_measurements": "At this dose the method failed its check. With La, Al and Y, mean shifts from the blank were 0.165 V off, where predicting no shift gives 0.166, though the three came out in the measured order. From the stack with no layer, which wasn't the check's zero, they were 0.05 V off. The measured values were interpolated or scaled from other doses, and the other elements and quantities are unchecked at this one. No measured shift was compared for Ga.", "limits": "There is no silicon channel, gate metal or fixed charge, and the layer was put at the interface by hand. The potentials have no explicit long-range electrostatics. PET-MAD's energies favour large dipoles more than r²SCAN's do, so it probably exaggerates differences between layers. The slab's free faces can set its gap. The melt's height is fixed by an assumed volume for each oxide, which the added thickness mostly repeats.", "note": "This is one small glass. Its step scatters from glass to glass by 0.6 to 1.2 V, depending on the layer, so only the mean of many is a prediction. A state's shares are as the DFT code divides it among the atoms, and another division would give other shares.", "zero_of_the_shifts": "The blank only adds HfO₂ to HfO₂, which should shift nothing, yet its vacuum step lies 0.21 ± 0.05 V from that of the stack with no layer, for an unknown cause. So the zero of these shifts is unsure by about that much, and those from the blank were mostly more negative than the measured ones.", "threshold_shift_of_all_cells_V": {"mean": 0.1, "standard_error": 0.074, "cells": 126, "mean_from_the_stack_with_no_layer": 0.311}, "r2SCAN": {"vacuum_step_hafnia_less_silica_eV": -2.225, "slab_gap_eV": 3.698, "highest_filled_state_shares": {"O": 0.96, "Si": 0.01, "Hf": 0.03, "Ga": 0.01}, "lowest_empty_state_shares": {"O": 0.4, "Si": 0.0, "Hf": 0.58, "Ga": 0.02}, "threshold_shift_V": 0.87, "largest_force_left_eV_per_angstrom": 0.082, "dopants": {"Ga": {"effective_coordination_number": 4.43, "oxygen_bond_angstrom": 1.903, "share_of_its_oxygens_on_Si": 0.17, "share_of_its_oxygens_on_Hf": 0.83}}, "Si_O_Si_bridges": 42, "oxygens_on_one_Si": 12, "O_O_bonds": 0}, "structure_from_the_learned_potentials": {"cell_angstrom": [10.5, 10.5, 28.0], "elements": "O O O O O O Si Si O Si Si O Si Si O O O Si O O O O O Si O Si O O O O O O Si O O Si Si Si O Si O O O O Si O O O Si O O Si Si Si O Si O O O Si O Si O O O Si O O O Si O O O Hf O Hf O O Hf O O O O O Hf Hf O O O O O O Hf O Hf O O O O Hf O O O O O O Hf Hf Hf Hf O O Hf O O O Hf Hf O O O Hf O O O Hf Hf Hf O Hf O O O Hf Hf O O Hf O O O O O Hf Ga O O Ga O Ga O Ga O O", "tags": "0100101101011100000011111000011001011101100101010000111000100011111111112112211222121222121121121111222111121211222221222121222221211211121121111111111111", "positions_angstrom": [[6.141, 8.973, 7.613], [10.02, 2.942, 11.809], [9.391, 1.949, 9.373], [10.166, 5.298, 6.567], [1.012, 7.734, 10.18], [6.963, 2.756, 8.726], [8.31, 3.211, 9.498], [1.219, 9.268, 15.745], [1.742, 6.793, 5.795], [4.249, 8.772, 10.86], [8.683, 5.002, 7.173], [9.254, 0.481, 11.493], [7.167, 4.696, 11.933], [2.929, 8.942, 13.479], [5.403, 3.307, 6.768], [3.148, 7.397, 7.972], [1.824, 9.548, 8.296], [3.17, 6.574, 6.567], [3.683, 3.306, 8.746], [4.172, 9.455, 9.363], [5.431, 9.357, 11.784], [9.32, 1.531, 13.954], [9.974, 7.626, 12.295], [3.176, 3.393, 10.262], [4.397, 7.218, 10.479], [0.199, 6.823, 6.318], [8.494, 9.266, 6.889], [4.538, 7.1, 5.839], [6.724, 8.22, 5.318], [3.361, 2.225, 11.414], [1.723, 3.807, 12.611], [7.877, 6.436, 6.952], [0.592, 8.653, 8.883], [1.558, 3.495, 10.085], [10.077, 9.801, 9.367], [9.061, 0.418, 9.869], [0.667, 6.886, 11.53], [6.471, 9.138, 13.025], [7.638, 0.006, 9.128], [8.61, 7.149, 12.998], [3.519, 7.689, 14.315], [3.407, 5.007, 6.819], [8.854, 4.558, 8.747], [0.107, 5.42, 11.044], [5.357, 8.448, 6.256], [8.292, 5.576, 12.681], [4.016, 9.436, 6.598], [3.22, 2.425, 14.178], [8.147, 7.855, 6.107], [7.968, 3.675, 6.488], [6.979, 1.038, 6.78], [7.304, 10.127, 7.601], [2.445, 2.266, 12.782], [5.001, 5.772, 10.208], [7.034, 0.044, 13.547], [4.506, 4.257, 7.735], [0.11, 7.644, 7.72], [5.345, 5.358, 8.648], [7.538, 8.146, 12.323], [3.329, 9.028, 8.047], [9.567, 7.525, 5.339], [6.842, 2.643, 7.116], [7.788, 3.546, 10.978], [1.904, 7.988, 16.542], [1.769, 6.517, 12.658], [10.041, 1.477, 12.53], [3.914, 4.722, 10.825], [6.523, 2.464, 18.255], [6.398, 5.734, 10.97], [0.636, 3.954, 11.315], [2.942, 8.911, 11.851], [1.184, 1.236, 12.708], [10.351, 3.605, 22.68], [3.923, 0.844, 15.51], [10.442, 5.451, 18.897], [10.35, 10.295, 21.155], [5.1, 9.177, 20.867], [6.804, 5.566, 18.897], [7.64, 1.246, 14.98], [5.099, 6.455, 20.668], [5.1, 3.925, 20.858], [6.848, 3.606, 22.677], [10.162, 9.339, 15.943], [8.6, 9.18, 20.862], [5.142, 0.859, 18.464], [6.85, 5.044, 21.148], [10.352, 6.411, 22.62], [10.348, 1.162, 22.632], [3.47, 5.09, 14.717], [1.599, 9.175, 20.863], [3.6, 4.997, 19.085], [3.297, 0.068, 19.089], [1.599, 7.703, 22.252], [3.354, 7.623, 18.844], [3.511, 6.722, 15.972], [8.601, 3.93, 20.866], [1.365, 3.024, 17.834], [5.545, 1.837, 14.983], [10.285, 8.04, 18.544], [5.236, 3.856, 14.677], [5.107, 1.204, 20.671], [8.6, 6.457, 20.665], [3.347, 8.851, 22.682], [6.907, 0.016, 19.099], [5.178, 7.073, 17.026], [2.066, 5.522, 17.128], [7.026, 4.188, 17.12], [1.6, 2.456, 22.256], [8.689, 6.669, 18.591], [5.099, 7.704, 22.254], [0.519, 4.654, 15.13], [9.019, 3.164, 17.704], [10.352, 5.042, 21.149], [3.35, 6.408, 22.624], [1.604, 6.452, 20.666], [10.348, 8.852, 22.679], [3.35, 10.289, 21.154], [7.01, 7.31, 15.731], [6.849, 6.412, 22.623], [6.85, 8.853, 22.68], [8.601, 1.21, 20.671], [1.742, 1.072, 18.305], [1.602, 3.923, 20.862], [8.677, 5.566, 16.934], [3.351, 3.602, 22.679], [3.351, 5.041, 21.149], [8.599, 7.707, 22.25], [5.101, 2.458, 22.253], [3.352, 1.16, 22.623], [8.321, 1.489, 18.548], [1.596, 1.203, 20.674], [7.884, 8.163, 17.487], [1.463, 9.191, 14.152], [6.85, 10.295, 21.156], [0.036, 4.406, 17.003], [10.25, 0.32, 18.712], [8.252, 0.484, 16.798], [8.6, 2.457, 22.257], [3.802, 10.213, 13.955], [3.583, 1.999, 17.494], [6.854, 1.163, 22.631], [4.88, 4.174, 16.792], [6.406, 5.462, 15.385], [1.579, 6.985, 18.559], [4.854, 6.468, 18.777], [5.076, 10.375, 16.799], [6.046, 8.36, 14.411], [3.224, 3.876, 17.665], [8.615, 7.309, 14.595], [9.32, 9.427, 17.499], [1.931, 0.139, 16.44], [1.781, 5.179, 13.92], [6.102, 4.02, 12.936], [7.412, 3.193, 15.477]]}, "structure_after_r2SCAN": {"cell_angstrom": [10.5, 10.5, 28.0], "elements": "O O O O O O Si Si O Si Si O Si Si O O O Si O O O O O Si O Si O O O O O O Si O O Si Si Si O Si O O O O Si O O O Si O O Si Si Si O Si O O O Si O Si O O O Si O O O Si O O O Hf O Hf O O Hf O O O O O Hf Hf O O O O O O Hf O Hf O O O O Hf O O O O O O Hf Hf Hf Hf O O Hf O O O Hf Hf O O O Hf O O O Hf Hf Hf O Hf O O O Hf Hf O O Hf O O O O O Hf Ga O O Ga O Ga O Ga O O", "tags": "0100101101011100000011111000011001011101100101010000111000100011111111112112211222121222121121121111222111121211222221222121222221211211121121111111111111", "positions_angstrom": [[6.141, 8.973, 7.613], [10.048, 3.008, 11.722], [9.391, 1.949, 9.373], [10.166, 5.298, 6.567], [1.092, 7.755, 10.14], [6.963, 2.756, 8.726], [8.312, 3.212, 9.492], [1.25, 9.491, 15.638], [1.742, 6.793, 5.795], [4.258, 8.814, 10.848], [8.683, 5.002, 7.173], [9.293, 0.52, 11.488], [7.234, 4.82, 11.857], [2.941, 9.164, 13.384], [5.403, 3.307, 6.768], [3.148, 7.397, 7.972], [1.824, 9.548, 8.296], [3.17, 6.574, 6.567], [3.683, 3.306, 8.746], [4.172, 9.455, 9.363], [5.424, 9.448, 11.753], [9.33, 1.695, 13.897], [10.026, 7.759, 12.206], [3.194, 3.452, 10.256], [4.402, 7.249, 10.526], [0.199, 6.823, 6.318], [8.494, 9.266, 6.889], [4.538, 7.1, 5.839], [6.724, 8.22, 5.318], [3.362, 2.294, 11.417], [1.723, 3.912, 12.561], [7.877, 6.436, 6.952], [0.592, 8.653, 8.883], [1.585, 3.599, 10.047], [10.077, 9.801, 9.367], [9.066, 0.42, 9.866], [0.706, 6.96, 11.491], [6.521, 9.286, 12.938], [7.638, 0.006, 9.128], [8.656, 7.298, 12.896], [3.583, 7.941, 14.218], [3.407, 5.007, 6.819], [8.854, 4.558, 8.747], [0.105, 5.508, 11.024], [5.357, 8.448, 6.256], [8.343, 5.719, 12.604], [4.016, 9.436, 6.598], [3.177, 2.642, 14.173], [8.147, 7.855, 6.107], [7.968, 3.675, 6.488], [6.979, 1.038, 6.78], [7.304, 10.127, 7.601], [2.44, 2.382, 12.768], [5.026, 5.823, 10.191], [7.064, 0.205, 13.447], [4.506, 4.257, 7.735], [0.11, 7.644, 7.72], [5.345, 5.358, 8.648], [7.583, 8.297, 12.223], [3.329, 9.028, 8.047], [9.567, 7.525, 5.339], [6.842, 2.643, 7.116], [7.81, 3.596, 10.971], [1.937, 8.21, 16.422], [1.82, 6.625, 12.603], [10.062, 1.567, 12.481], [3.96, 4.762, 10.824], [6.589, 2.725, 18.16], [6.465, 5.83, 10.875], [0.649, 4.047, 11.263], [2.927, 9.046, 11.773], [1.195, 1.34, 12.711], [10.42, 3.903, 22.544], [3.958, 1.079, 15.396], [10.515, 5.725, 18.775], [10.418, 10.594, 21.018], [5.169, 9.475, 20.731], [6.873, 5.838, 18.776], [7.637, 1.435, 14.872], [5.168, 6.753, 20.532], [5.169, 4.224, 20.722], [6.917, 3.904, 22.541], [10.194, 9.584, 15.831], [8.668, 9.479, 20.726], [5.21, 1.129, 18.331], [6.918, 5.342, 21.012], [10.421, 6.71, 22.484], [10.416, 1.46, 22.495], [3.525, 5.312, 14.622], [1.668, 9.474, 20.727], [3.661, 5.265, 18.951], [3.367, 0.351, 18.956], [1.668, 8.001, 22.116], [3.418, 7.878, 18.688], [3.566, 6.959, 15.852], [8.669, 4.229, 20.73], [1.417, 3.269, 17.74], [5.568, 2.058, 14.806], [10.351, 8.306, 18.424], [5.278, 4.083, 14.583], [5.176, 1.503, 20.534], [8.668, 6.756, 20.529], [3.416, 9.15, 22.546], [6.965, 0.284, 18.972], [5.244, 7.316, 16.895], [2.124, 5.756, 16.995], [7.088, 4.426, 17.006], [1.668, 2.755, 22.12], [8.762, 6.93, 18.462], [5.168, 8.003, 22.118], [0.554, 4.791, 15.036], [9.078, 3.426, 17.616], [10.421, 5.34, 21.012], [3.419, 6.707, 22.488], [1.673, 6.751, 20.53], [10.417, 9.151, 22.543], [3.418, 10.588, 21.018], [7.094, 7.503, 15.633], [6.918, 6.71, 22.487], [6.919, 9.152, 22.544], [8.67, 1.508, 20.535], [1.799, 1.326, 18.176], [1.67, 4.222, 20.726], [8.734, 5.823, 16.812], [3.42, 3.901, 22.543], [3.42, 5.34, 21.013], [8.668, 8.006, 22.114], [5.17, 2.756, 22.117], [3.421, 1.459, 22.487], [8.382, 1.747, 18.422], [1.665, 1.501, 20.537], [7.943, 8.413, 17.376], [1.475, 9.376, 14.051], [6.919, 10.594, 21.019], [0.084, 4.638, 16.905], [10.316, 0.579, 18.599], [8.308, 0.731, 16.69], [8.669, 2.756, 22.121], [3.772, 10.475, 13.826], [3.628, 2.256, 17.35], [6.923, 1.461, 22.495], [4.953, 4.409, 16.7], [6.474, 5.673, 15.271], [1.642, 7.243, 18.421], [4.92, 6.739, 18.638], [5.17, 10.651, 16.668], [6.104, 8.533, 14.335], [3.275, 4.141, 17.524], [8.68, 7.502, 14.488], [9.368, 9.681, 17.389], [1.981, 0.349, 16.332], [1.83, 5.299, 13.848], [6.151, 4.185, 12.865], [7.442, 3.378, 15.406]]}, "run_times": ["melt and quench of 2 cells with the learned potential PET-MAD, 64 runs (154 atoms): 1,950 to 4,652 s each on 4 vCPUs (AMD EPYC, Intel Xeon).", "r²SCAN relaxation, 128 runs (154 atoms): 86 to 663 s each on 16 vCPUs (AMD EPYC, Intel Xeon).", "HSE06 single point, 4 runs (154 atoms): 330 to 685 s each on 16 vCPUs (AMD EPYC, Intel Xeon)."]}